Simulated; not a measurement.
{"formula": "LaFe2SiC", "space_group": "Cmcm", "property": "Bader charges", "method": {"name": "r²SCAN, with Bader's analysis of the density", "program": "our DFT code", "known_error": "In our tests on over 100 crystals, our DFT code's and VASP's mean charges of an element differed by 0.01 e in the median, and by about 0.3 e at most, in perchlorates, where our DFT code's match a calculation with all the electrons."}, "notes": ["A Bader charge is not an oxidation state: in a salt it's usually smaller, and in an alloy it also counts how the atoms share the space.", "Our own script averages the atoms' charges, and gives any maximum of the density on a bond between two like atoms of a non-metal or metalloid to those atoms.", "Electrons between the atoms, as in an electride, count as an atom's unless the density has a maximum there.", "The remaining notes are on the crystal's structure and ground state.", "r²SCAN puts the magnetic metals Cr, Fe and Co too low in energy beside many of their compounds, so one that has been made can seem unstable, most of all where that element is among its competing phases.", "r²SCAN can give a metal moments that are too large, or that the real one lacks, and can choose the wrong order."], "structure": {"cell": {"a": 3.931, "b": 10.832, "c": 7.089}, "sites": [["La", "4c", 0, 0.4552, 0.25], ["Fe", "8f", 0, 0.1682, 0.0613], ["Si", "4c", 0, 0.7337, 0.25], ["C", "4a", 0, 0, 0]], "relaxed_in": "r²SCAN", "starting_structure": "a calculated one from the Alexandria database"}, "values": {"mean_charges_e": {"La": 1.61, "Fe": 0.25, "Si": -0.7, "C": -1.41}, "mean_basin_volumes_Å3": {"La": 18.9, "Fe": 12.8, "Si": 17.8, "C": 13.2}}, "ground_state": {"method": "r²SCAN", "program": "our DFT code", "energy_above_hull_meV_per_atom": 82, "magnetic_order": "antiferromagnetic"}, "notes_on_the_results": {"notes": ["The remaining notes are on the crystal's structure and ground state.", "Another structure of this formula, one built by analogy with a form of SmFe₂SiC, in space group Cmcm too, with much the same sites, lies 8 meV per atom below the crystal."]}, "run_times": {"this_property": ["Our DFT code, r²SCAN single point with Bader charges (20 atoms, 270 k-points, spin-polarised): 52 s on 16 vCPUs (AMD EPYC)."]}}